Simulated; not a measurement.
{"formula": "CuAuBi", "space_group": "P-3m1", "property": "electric field gradients and quadrupole couplings", "method": {"name": "r²SCAN+rVV10", "program": "dft", "known_error": "These runs use's own PAW data, which differ from the ground state's."}, "notes": ["Spin–orbit coupling is left out, which can move the gradients at and beside Au and Bi. In our tests it moved some heavy elements' by next to nothing, and Bi's in Bi₂Se₃ by over half."], "caution": "Some of these results are doubtful; see the notes after them.", "structure": {"cell": {"a": 4.09, "c": 8.537}, "sites": [["Cu", "2d", "1/3", "2/3", 0.0161], ["Au", "2c", 0, 0, 0.1651], ["Bi", "2d", "1/3", "2/3", 0.6495]], "relaxed_in": "r²SCAN+rVV10", "starting_structure": "a calculated one from the Alexandria database"}, "values": {"sites": {"Cu": {"Vzz_1e21_V_per_m2": 1.9, "asymmetry": 0.0, "isotope": "63Cu", "quadrupole_coupling_size_MHz": 10.1, "highest_NQR_line_MHz": 5.06}, "Au": {"Vzz_1e21_V_per_m2": -8.83, "asymmetry": 0.0, "isotope": "197Au", "quadrupole_coupling_size_MHz": 117, "highest_NQR_line_MHz": 58.4}, "Bi": {"Vzz_1e21_V_per_m2": -9.9, "asymmetry": 0.0, "Vzz_axis": "along c (towards a neighbouring Cu)", "isotope": "209Bi", "quadrupole_coupling_size_MHz": 101, "highest_NQR_line_MHz": 16.8}}}, "ground_state": {"method": "r²SCAN+rVV10", "program": "dft", "energy_above_hull_meV_per_atom": 84, "magnetic_order": "none"}, "notes_on_the_results": {"notes": ["The gradients are for atoms at rest. Vzz is the tensor's principal value of largest size. A coupling is the size of eQVzz/h, for the isotope's tabulated quadrupole moment Q (Stone, IAEA, INDC(NDS)-0833, 2021, and for Bi arXiv:2503.19488).", "By Löwdin's projections in the DFT code, Bi's p orbital along the axis of Vzz holds 1.13 electrons, and the two across it 1.08 each on average. These counts move charge from anions to cations, so they compare only between sites with like neighbours, and to about 0.03 electron. In our tests an imbalance of under 0.2 electron followed the gradient poorly.", "The gradient at Au is less sure than the known error says. Those of linear gold(I) were 11 to 38% too small, and those of square-planar gold(III) up to 1.9 mm/s off, most of all where the measured one is near zero.", "At Cu and Au, a coarser mesh of k-points may change the gradient by up to a quarter, or by 0.04 × 10²¹ V/m² where it is small."]}, "run_times": {"this_property": ["r²SCAN+rVV10 single point with electric field gradients (6 atoms, 4,000 k-points): 1.9 min on 4 vCPUs (Intel Xeon).", "r²SCAN+rVV10 single point with electric field gradients on a coarser k-mesh as a check (6 atoms, 1,944 k-points): 60 s on 4 vCPUs (Intel Xeon).", "r²SCAN+rVV10 single point (6 atoms, 882 k-points): 22 s on 4 vCPUs (AMD EPYC).", "Together these used 13 vCPU-minutes."]}}